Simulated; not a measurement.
{"material": "amorphous As₃₂Ge₃₂Te₃₆", "family": "selector and phase-change alloys", "design": {"base": "Te", "second": "Ge", "second_percent": 32, "third": "As", "third_percent": 32, "fourth": null, "fourth_percent": 0}, "nominal_atomic_percent": {"As": 32.0, "Ge": 32.0, "Te": 36.0}, "method": "One cell of this glass, which learned potentials quenched from the melt and DFT then relaxed. One cell's values scatter about the glass's. The melts were cooled under a load, which was chosen to bring six trial glasses near their measured densities. So fast a quench leaves more disorder than a real glass has, and the composition may really crystallise or unmix. VASP then calculated the cells in r²SCAN+rVV10 at one k-point, without spin. A cell counts as relaxed if no force is over 0.15 eV/Å. A learned potential proposes how the ions follow a strain or a field, and directions in which it slides are pinned. That can leave one cell's modulus a fifth too high. The moduli are Voigt's averages, an upper bound. Neighbours are counted within 0.4 Å of the sum of their covalent radii but not across four-membered rings, and their means are over the atoms. The mean bond length averages each kind of bond's median. The formation energy is from the elements' crystals and molecules, whose runs had their own cutoff and k-meshes, with no correction. The electrons' responses are plain r²SCAN's. The spectrum is of independent electrons on a finer mesh, with the empty bands raised by HSE06's shift. Tauc's line is fitted where α is 100,000 to 400,000 per cm. The index is at 1550 nm, from that spectrum alone. The index leaves out the defects' absorption, below the Tauc gap or under 0.25 eV in r²SCAN. A nearly gapless cell's index can be a fifth from the others'.", "check_against_measurements": {"summary": "Against measurements on chalcogenide films and glasses, this method's mean error, and its root-mean-square error in a change, were: density 3% low and 4% (32 cases, and 1 with no value); Young's modulus 14% low and 20% (32 cases); index 7% high and 11% (18 cases); dielectric constant κ 4% high and 24% (8 cases, and 2 with no value); Tauc gap 22% low and 29% (27 cases). Over amorphous materials of all sorts, they were 1% high and 2% for 50 bond lengths, and 1% high and 13% for 53 coordination numbers. Between like materials the Tauc gap did no better than predicting no change. There were too few cases to judge dielectric constant κ. No formation energy or thermal conductivity was compared.", "properties": {"density": {"bar": "met", "least_change_taken_as_resolved": "10%"}, "Young's modulus": {"bar": "missed, with an error in a change of 20%, against a bar of 13% and 44% for predicting no change", "least_change_taken_as_resolved": "22%"}, "refractive index": {"bar": "missed, with an error in a change of 11%, against a bar of 3.5% and 22% for predicting no change", "least_change_taken_as_resolved": "13%"}, "mean bond length": {"bar": "missed, with an error in a change of 2.7% among films, against a bar of 2% and 22% for predicting no change", "least_change_taken_as_resolved": "4%"}, "mean coordination number": {"bar": "missed, with an error in a change of 13% (15% among films), against a bar of 10% and 69% for predicting no change", "least_change_taken_as_resolved": "17%"}}, "failed": {"Tauc gap, between like materials": "an error in a change of 29%, against a bar of 9% and 24% for predicting no change"}}, "atoms_in_the_cell": {"As": 32, "Ge": 32, "Te": 36}, "density_g_per_cm3": 5.19, "youngs_modulus_gpa": 27.54, "mean_coordination": 3.02, "mean_bond_length_angstrom": 2.593, "formation_energy_ev_per_atom": 0.08, "static_dielectric_constant": 26.093, "refractive_index": 4.513, "tauc_gap_ev": 0.53, "bulk_modulus_gpa": 19.839, "shear_modulus_gpa": 10.854, "electronic_dielectric_constant": 15.989, "hse06_gap_between_levels_at_gamma_ev": 0.766, "failures": [], "structure_from_the_learned_potential": {"cubic_cell_side_angstrom": 14.339, "positions_angstrom": {"As": [[2.071, 9.318, 13.42], [9.076, 9.993, 3.076], [13.06, 2.316, 4.567], [4.866, 13.12, 3.384], [7.554, 1.811, 1.808], [9.07, 12.874, 10.898], [2.698, 10.296, 2.416], [0.86, 2.426, 1.245], [11.689, 3.136, 7.822], [12.637, 5.995, 4.582], [14.319, 6.172, 8.215], [13.68, 4.9, 11.929], [4.898, 14.127, 8.145], [3.394, 5.614, 13.181], [6.731, 12.373, 1.983], [10.73, 2.049, 1.039], [9.905, 4.287, 4.485], [6.826, 11.893, 5.87], [13.832, 10.011, 8.884], [6.551, 9.944, 2.512], [0.499, 1.118, 3.316], [11.376, 5.376, 11.167], [13.788, 8.172, 4.876], [5.861, 9.804, 4.933], [0.18, 4.304, 4.825], [11.965, 1.785, 9.923], [12.451, 5.52, 2.101], [2.897, 12.762, 1.948], [5.013, 7.142, 14.266], [10.574, 3.014, 11.562], [3.267, 0.392, 6.397], [1.434, 6.948, 13.864]], "Ge": [[4.271, 9.732, 0.4], [6.858, 5.624, 0.737], [8.708, 2.469, 9.979], [9.316, 6.372, 3.123], [13.205, 8.17, 7.307], [12.096, 5.337, 8.82], [12.044, 9.729, 3.805], [3.63, 4.844, 7.517], [0.677, 10.244, 0.883], [7.811, 3.401, 3.685], [6.186, 8.072, 12.331], [5.741, 5.309, 10.287], [2.442, 12.224, 6.228], [8.251, 12.192, 3.897], [8.576, 10.517, 6.898], [14.089, 2.91, 10.556], [13.389, 13.69, 2.424], [5.961, 0.217, 11.746], [0.369, 4.606, 2.389], [3.259, 6.085, 10.707], [0.066, 11.644, 6.716], [3.462, 10.441, 4.856], [5.476, 1.171, 3.06], [0.572, 6.625, 10.581], [4.099, 2.807, 5.882], [10.219, 8.615, 10.176], [11.547, 3.375, 2.927], [1.531, 0.728, 8.102], [11.492, 10.681, 9.326], [11.906, 11.042, 13.54], [5.463, 8.604, 8.001], [10.997, 14.173, 2.096]], "Te": [[9.783, 9.261, 12.916], [4.252, 8.577, 10.556], [1.501, 1.779, 12.055], [13.055, 1.935, 14.079], [8.932, 0.14, 8.816], [2.567, 8.607, 6.615], [7.81, 9.79, 9.244], [6.57, 5.733, 3.38], [2.919, 0.057, 10.254], [2.041, 6.584, 2.073], [6.592, 1.811, 5.508], [10.745, 7.18, 7.592], [8.424, 0.283, 12.763], [3.108, 6.233, 5.284], [0.873, 3.215, 8.166], [11.722, 12.674, 11.115], [8.946, 8.486, 5.23], [9.796, 14.26, 4.402], [3.672, 12.456, 13.77], [14.276, 12.736, 0.154], [13.352, 8.664, 11.236], [10.027, 12.212, 0.734], [7.208, 10.338, 13.105], [9.127, 3.743, 7.769], [12.869, 8.873, 1.325], [9.441, 5.72, 0.507], [4.594, 0.872, 14.006], [6.096, 2.617, 10.195], [6.209, 5.916, 7.726], [13.6, 14.005, 7.507], [3.641, 3.065, 3.255], [13.987, 11.663, 4.009], [3.984, 11.674, 8.304], [7.883, 6.32, 11.456], [10.824, 11.798, 7.04], [6.515, 3.18, 14.157]]}}, "structure_relaxed_by_dft": {"cubic_cell_side_angstrom": 14.391, "positions_angstrom": {"As": [[1.441, 9.15, 13.539], [9.042, 10.003, 2.783], [13.114, 2.32, 4.828], [4.997, 13.379, 3.164], [7.626, 1.632, 1.626], [9.183, 12.962, 10.801], [2.713, 10.28, 2.392], [0.86, 2.631, 1.449], [11.515, 3.472, 7.84], [12.6, 6.019, 4.991], [14.327, 6.251, 8.355], [13.902, 4.862, 12.075], [5.081, 13.937, 8.317], [3.141, 5.86, 13.476], [6.851, 12.449, 1.855], [10.802, 2.215, 1.181], [9.685, 4.226, 4.504], [7.05, 12.015, 5.798], [13.921, 10.072, 9.129], [6.53, 10.046, 2.388], [0.545, 1.233, 3.457], [11.556, 5.339, 11.497], [13.71, 8.247, 5.137], [6.013, 10.003, 4.843], [0.144, 4.327, 5.207], [12.065, 1.961, 9.759], [12.485, 5.6, 2.5], [3.102, 12.686, 1.71], [4.842, 7.37, 0.059], [10.859, 2.953, 11.657], [3.458, 0.305, 6.585], [1.068, 6.869, 14.341]], "Ge": [[3.624, 9.538, 0.139], [7.298, 5.751, 14.372], [8.749, 2.353, 10.306], [8.937, 6.131, 3.075], [13.193, 8.283, 7.565], [12.095, 5.487, 9.073], [11.968, 9.885, 4.138], [3.455, 4.889, 6.664], [0.502, 10.264, 1.138], [7.716, 3.076, 3.638], [5.941, 8.126, 12.359], [5.149, 4.84, 10.815], [2.59, 12.26, 6.319], [8.384, 12.229, 3.788], [8.832, 10.427, 6.651], [14.222, 2.873, 10.611], [13.537, 13.86, 2.425], [5.856, 0.077, 11.856], [0.352, 4.712, 2.781], [2.916, 6.334, 11.014], [0.131, 11.876, 6.776], [3.597, 10.553, 4.82], [5.221, 1.071, 1.866], [0.453, 6.739, 10.711], [4.328, 2.573, 5.598], [10.049, 9.418, 9.905], [11.579, 3.41, 3.176], [1.803, 0.795, 8.334], [11.732, 11.132, 9.306], [12.126, 11.149, 13.634], [5.294, 8.178, 7.739], [11.145, 14.331, 2.04]], "Te": [[9.917, 9.042, 12.483], [4.122, 8.687, 10.536], [0.717, 0.864, 11.972], [13.115, 2.155, 14.302], [9.132, 0.238, 8.781], [2.715, 8.507, 6.411], [7.666, 9.985, 9.013], [6.35, 5.233, 2.912], [3.121, 14.231, 10.38], [1.989, 6.715, 2.429], [6.755, 1.637, 5.606], [10.612, 7.495, 8.066], [8.526, 0.437, 12.626], [4.686, 6.765, 4.944], [1.588, 3.355, 8.707], [11.822, 12.908, 11.263], [9.138, 8.205, 4.767], [9.991, 14.226, 4.363], [4.178, 12.029, 13.773], [14.381, 12.723, 0.158], [13.124, 8.703, 11.317], [10.163, 12.431, 0.585], [7.414, 10.215, 12.952], [8.986, 4.005, 8.175], [12.676, 8.987, 1.589], [9.779, 6.499, 0.611], [4.177, 0.981, 13.847], [6.047, 2.309, 10.234], [5.663, 5.412, 8.214], [13.85, 14.24, 7.692], [3.699, 2.885, 3.078], [14.014, 11.864, 4.099], [4.259, 11.432, 8.181], [7.534, 6.159, 11.582], [10.991, 12.076, 7.035], [7.214, 3.109, 13.908]]}}, "run_times": ["melt and quench on a learned NEP in LAMMPS, and an anneal on PET-MAD-S 1.6, 6 runs (100 atoms): 727 to 826 s each on 4 vCPUs (Intel Xeon).", "r²SCAN+rVV10 relaxation in VASP, 6 runs (100 atoms): 860 to 2,085 s each on 16 vCPUs (AMD EPYC).", "r²SCAN response to a field in VASP, 4 runs (100 atoms): 1,887 to 5,105 s each on 16 vCPUs (AMD EPYC).", "r²SCAN+rVV10 force constants in VASP, 4 runs (100 atoms): 487 to 1,047 s each on 16 vCPUs (AMD EPYC).", "r²SCAN+rVV10 elastic constants in VASP, 6 runs (100 atoms): 668 to 1,158 s each on 16 vCPUs (AMD EPYC).", "HSE06 levels in VASP, 4 runs (100 atoms): 201 to 338 s each on 16 vCPUs (AMD EPYC).", "r²SCAN optical spectrum in VASP, 4 runs (100 atoms): 419 to 631 s each on 16 vCPUs (AMD EPYC)."]}